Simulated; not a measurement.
{"formula": "V2IrPd5", "space_group": "Amm2", "property": "altermagnetism and spin splitting", "method": {"name": "r²SCAN", "program": "dft", "known_error": "Its classing of a given order agreed with a second analysis for all 137 antiferromagnets in our tests, so it is as sure as the calculated order and structure."}, "notes": ["The values leave out spin–orbit coupling.", "The remaining notes are on the crystal's structure and ground state.", "r²SCAN can give a metal moments that are too large, or that the real one lacks, and can choose the wrong order."], "caution": "The crystal's structure or ground state is in some doubt; see the notes after the results.", "structure": {"cell": {"a": 4.413, "b": 5.417, "c": 9.592}, "sites": [["V", "2a", 0, 0, 0], ["V", "2b", 0.5, 0, 0.3473], ["Ir", "2a", 0, 0, 0.4997], ["Pd", "2b", 0.5, 0, 0.8436], ["Pd", "4d", 0, 0.2469, 0.2527], ["Pd", "4e", 0.5, 0.2479, 0.0894]], "relaxed_in": "r²SCAN", "starting_structure": "a calculated one from the Open Quantum Materials Database"}, "values": {"is_altermagnet": false, "largest_spin_moment_within_a_sphere_μB": 1.39}, "ground_state": {"method": "r²SCAN", "program": "dft", "energy_above_hull_meV_per_atom": 56, "magnetic_order": "antiferromagnetic", "kind_of_order_is_decided_in_this_method": false}, "notes_on_the_results": {"notes": ["In the calculated order, spins are opposed in half of the V1–V2 pairs at 3.79 Å and in half at 4.00 Å. An element's sites are numbered as they come in the structure. The real crystal's pattern can be another.", "It isn't an altermagnet, since a translation takes one spin's atoms to the other's, which makes the two spins' bands the same at every k-point. None of the orders that were searched is one.", "The remaining notes are on the crystal's structure and ground state.", "The magnetic order is undecided, since the lowest states are too close to rank with confidence.", "In its magnetic order, a distortion shifts atoms by up to 0.01 Å, which is averaged out in the structure that is given."]}}